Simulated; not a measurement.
{"formula": "RbKSnSeS2", "space_group": "P-1", "property": "electric field gradients and quadrupole couplings", "method": {"name": "r²SCAN+rVV10", "program": "dft", "known_error": "In our tests on 74 crystals, 83 quadrupole couplings of various elements lay typically 10% from the measured ones, and within 25% four times in five, though small ones can be far off."}, "notes": ["The gradients are for atoms at rest. Vzz is the tensor's principal value of largest size. A coupling is the size of eQVzz/h, for the isotope's tabulated quadrupole moment Q (Stone, IAEA, INDC(NDS)-0833, 2021). A site's number counts its element's sites in the structure's order.", "Spin–orbit coupling is left out, which can move the gradients at and beside Sn. In our tests it moved some heavy elements' by next to nothing, and Bi's in Bi₂Se₃ by over half.", "The remaining notes are on the crystal's structure and ground state.", "The gap in r²SCAN+rVV10 is typically 20 to 30% too narrow, by our tests."], "caution": "Some of these results are doubtful; see the notes after them.", "values": {"sites": {"Rb": {"Vzz_1e21_V_per_m2": 2.74, "asymmetry": 0.92, "isotope": "87Rb", "quadrupole_coupling_size_MHz": 8.84, "highest_NQR_line_MHz": 5.0}, "K": {"Vzz_1e21_V_per_m2": 0.72, "asymmetry": 0.11, "Vzz_axis": "at 71° to its shortest bond (to S)", "isotope": "39K", "quadrupole_coupling_size_MHz": 1.05, "highest_NQR_line_MHz": 0.524}, "Sn": {"Vzz_1e21_V_per_m2": -13.0, "asymmetry": 1.0}, "Se": {"Vzz_1e21_V_per_m2": 38.6, "asymmetry": 0.06}, "S1": {"Vzz_1e21_V_per_m2": -12.6, "asymmetry": 0.52, "isotope": "33S", "quadrupole_coupling_size_MHz": 21.1, "highest_NQR_line_MHz": 11.0}, "S2": {"Vzz_1e21_V_per_m2": 15.9, "asymmetry": 0.09, "isotope": "33S", "quadrupole_coupling_size_MHz": 26.7, "highest_NQR_line_MHz": 13.4}}}, "structure": {"cell": {"a": 6.867, "b": 7.622, "c": 8.467, "alpha": 76.39, "beta": 72.26, "gamma": 65.84}, "sites": [["Rb", "2i", 0.1707, 0.4474, 0.1745], ["K", "2i", 0.4088, 0.7863, 0.3749], ["Sn", "2i", 0.1426, 0.936, 0.8063], ["Se", "2i", 0.1337, 0.1899, 0.564], ["S", "2i", 0.2345, 0.0265, 0.0306], ["S", "2i", 0.3357, 0.6089, 0.769]], "relaxed_in": "r²SCAN+rVV10", "starting_structure": "a calculated one from the Open Quantum Materials Database"}, "ground_state": {"method": "r²SCAN+rVV10", "program": "dft", "energy_above_hull_meV_per_atom": 0, "magnetic_order": "none"}, "notes_on_the_results": {"notes": ["Where the asymmetry is near 1, Vzz's sign and axis say little."]}, "run_times": {"this_property": ["r²SCAN+rVV10 single point with electric field gradients (12 atoms, 120 k-points): 19 s on 16 vCPUs (Intel Xeon)."]}}